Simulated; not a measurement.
{"formula": "Hg4SeS3", "space_group": "Pmn2_1", "property": "point defect", "of": {"defect": "S vacancy", "site": ["S", "4b", 0.2486, 0.3342, 0.1105]}, "method": {"name": "HSE06 supercell at one k-point, with the atoms held where r²SCAN+rVV10 left them after a search in PBEsol, and corrected for its size", "program": "VASP 6.6.1, with our DFT code for the band gap and the permittivities, and pydefect 0.10.1 for the correction", "known_error": "Seven anion vacancies' levels were 0.5 eV from measured ones on average; those tests had no host whose gap r²SCAN closes."}, "notes": ["A shallow level's depth isn't the hybrid's own, since the model takes its mass and permittivity from the study in r²SCAN."], "caution": "Some of these results are doubtful; see the notes after them.", "values": {"host_band_gap_eV": 0.31, "stable_charges": [2, 1, 0], "further_charges_may_be_stable": true, "transition_levels": [{"charges": "+2/+1", "above_valence_band_eV": 0.31, "below_conduction_band_eV": 0.0, "kind": "shallow donor"}, {"charges": "+1/0", "above_valence_band_eV": 0.31, "below_conduction_band_eV": 0.0, "kind": "shallow donor"}]}, "structure": {"cell": {"a": 8.417, "b": 7.297, "c": 6.884}, "sites": [["Hg", "2a", 0, 0.1611, 0], ["Hg", "2a", 0, 0.8212, 0.4847], ["Hg", "4b", 0.2442, 0.6625, 0.9818], ["Se", "2a", 0, 0.1648, 0.6124], ["S", "2a", 0, 0.8288, 0.1124], ["S", "4b", 0.2486, 0.3342, 0.1105]], "relaxed_in": "r²SCAN+rVV10", "starting_structure": "a calculated one from the Alexandria database"}, "ground_state": {"method": "r²SCAN+rVV10", "program": "our DFT code", "energy_above_hull_meV_per_atom": 42, "magnetic_order": "none"}, "notes_on_the_results": {"notes": ["Charges from +2 to 0 were calculated, in a supercell of 48 atoms whose images lie 10.0 Å apart. There, at one mean-value k-point, away from Γ, VASP relaxed eight defect structures with PBEsol, and then, with r²SCAN+rVV10, the best at each charge that the defect held. A relaxation stops, often at its first step in the second functional, once it is predicted to gain under 4 meV more in the first or 8 meV in the second, and that gain is counted. One that runs out of steps may have up to 50 meV left. The size correction (after Kumagai and Oba) uses a static permittivity taken as 21 to 25 by axis. In our DFT code's perturbation theory with r²SCAN a polar vibration is too near zero in frequency to fix the permittivity, and that vibration is taken as real and very soft. That functional gives this crystal next to no gap, so the permittivity is a rough one, from a coarse k-mesh that avoids the points of high symmetry. Of two sites it is on the one that is lowest at a charge of +2, by 0.04 eV in PBEsol. Its other charges were started only there, and on another site its levels may differ.", "VASP then ran HSE06 on three of the defect's structures and on the perfect cell, with the atoms held. Those are the states that were stable in r²SCAN or might become so, and the hybrid hasn't tested any other charge. The valence-band top is the perfect cell's highest level, moved by r²SCAN's step from its k-point to the true top, and the gap of 0.3 eV is HSE06's by our DFT code. Spin–orbit coupling is left out, and may narrow that gap by up to a few tenths of an eV.", "As the Fermi level rises through the gap, the defect's charge goes from +2 to +1, then 0. (+2/+1) is shallow: no deeper state of its electron was found, and a hydrogen-like model with a calculated band mass of 0.083 free-electron masses binds it by under 0.01 eV. (+1/0) is shallow: no deeper state of its electron was found, and a hydrogen-like model with a calculated band mass of 0.083 free-electron masses binds it by under 0.01 eV. No negative state was found to be stable in the gap.", "Counting from the valence-band top, the study from r²SCAN+rVV10's energies, in the same gap, has (+2/+1) shallow, under 0.01 eV from the conduction-band bottom by a hydrogen-like model; (+1/0) shallow, under 0.01 eV from the conduction-band bottom by a hydrogen-like model.", "At a charge of +2, its 4 nearest Hg (at first 2.56 Å away) move about 0.65 Å outwards.", "In HSE06 some of the charge is in a band at a charge of +1, so that state is left out.", "No run was made at a negative charge, since the search stops where PBEsol shows no level of the defect's own for more electrons, so such a state isn't ruled out.", "These further numbers aren't settled. A state at a charge of +1 isn't counted, since some of the charge is in a band. If it is counted, then by HSE06's own states, at +2, +1 and 0, (+2/+1) lies 1.32 eV inside the conduction band. The energy of so spread an electron depends on the cell. At its one k-point, the perfect crystal's lowest empty level lies 1.63 eV above the conduction-band bottom, and the electron gains up to 0.10 eV by exchange with itself.", "With so narrow a gap in r²SCAN the bands are far from parabolic, so the band mass is rough, and so is a shallow level's depth.", "In r²SCAN+rVV10 the crystal's bands meet or nearly do, so its step to the valence-band top is rough.", "The remaining notes are on the crystal's structure and ground state.", "The ground state's bands, in r²SCAN+rVV10, touch or overlap only slightly, and that functional can close a real gap."]}, "run_times": {"this_property": ["Our DFT code, r²SCAN single point (16 atoms, 24 k-points): 17 s on 4 vCPUs (Intel Xeon 6975P-C).", "Our DFT code, r²SCAN single point (16 atoms, 200 k-points): 26 s on 16 vCPUs (AMD EPYC).", "Our DFT code, r²SCAN single point with band energies, 3 runs (16 atoms, 120 k-points): from 16 s (bands at 7 k-points) to 59 s (bands at 330 k-points) on 16 vCPUs (AMD EPYC), summing to 1.9 min.", "Our DFT code, r²SCAN single point with band energies, 2 runs (16 atoms, bands at 4 k-points): 34 s (54 k-points) and 56 s (120 k-points) on 4 vCPUs (AMD EPYC).", "Our DFT code, HSE06 single point with band energies, 3 runs (16 atoms, 32 k-points): from 1.9 min (bands at 1 k-point) to 2.7 min (bands at 4 k-points) on 32 vCPUs (AMD EPYC), summing to 6.8 min.", "Our DFT code, r²SCAN DFPT permittivity and Born charges with their ground state (16 atoms, 24 k-points): 5.2 min on 16 vCPUs (AMD EPYC).", "Our DFT code, r²SCAN DFPT Γ-point phonons with their ground state (16 atoms, 24 k-points): 43 min on 16 vCPUs (AMD EPYC).", "pydefect, finite-size charge corrections, 8 runs: 2 to 3 s each on 4 vCPUs, summing to 19 s.", "Its runs, timed or not, include those on the perfect crystal, and the semilocal search for the defect's structures."]}}